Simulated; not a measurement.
{"formula": "ZnSiAs2", "space_group": "I-42d", "property": "point defect", "of": {"defect": "C on As's site"}, "method": {"name": "HSE06 supercell at one k-point, with the atoms held where r²SCAN left them after a search in PBEsol, and corrected for its size", "program": "VASP 6.6.1, with our DFT code for the band gap and the permittivities, and pydefect 0.10.1 for the correction", "known_error": "Only two deep acceptors' levels were checked, which were 0.06 and 0.13 eV deeper than measured."}, "notes": ["Charges from +1 to −1 were calculated, in a supercell of 48 atoms whose images lie 10.4 Å apart. There, at one mean-value k-point, away from Γ, VASP relaxed seven defect structures with PBEsol, and then, with r²SCAN, the best at each charge that the defect held. A relaxation stops, often at its first step in the second functional, once it is predicted to gain under 4 meV more in the first or 8 meV in the second, and that gain is counted. One that runs out of steps may have up to 50 meV left. The size correction (after Kumagai and Oba) uses a static permittivity of 12.6.", "Only the nearest neighbours are listed, so longer bonds may be left out.", "A shallow level's depth isn't the hybrid's own, since the model takes its mass and permittivity from the study in r²SCAN.", "The remaining notes are on the crystal's structure and ground state.", "The gap in r²SCAN is typically 20 to 30% too narrow, by our tests."], "caution": "Some of these results are doubtful; see the notes after them.", "values": {"host_band_gap_eV": 1.77, "stable_charges": [0, -1], "transition_levels": [{"charges": "0/-1", "above_valence_band_eV": 0.03, "below_conduction_band_eV": 1.74, "kind": "shallow acceptor"}]}, "structure": {"cell": {"a": 5.606, "c": 10.926}, "sites": [["Zn", "4a", 0, 0, 0], ["Si", "4b", 0, 0, 0.5], ["As", "8d", 0.2628, 0.25, 0.125]], "relaxed_in": "r²SCAN", "starting_structure": "a calculated one from the Materials Project"}, "ground_state": {"method": "r²SCAN", "program": "our DFT code", "energy_above_hull_meV_per_atom": 0, "magnetic_order": "none"}, "notes_on_the_results": {"notes": ["VASP then ran HSE06 on two of the defect's structures and on the perfect cell, with the atoms held. Those are the states that were stable in r²SCAN or might become so, and the hybrid hasn't tested any other charge. The valence-band top is the perfect cell's highest level, moved by r²SCAN's step from its k-point to the true top, and the gap of 1.8 eV is HSE06's by our DFT code.", "As the Fermi level rises through the gap, the defect's charge goes from 0 to −1. (0/−1) is shallow: no deeper state of its hole was found, and a hydrogen-like model with a calculated band mass of 0.35 free-electron masses binds it by roughly 0.03 eV. No positive state was found to be stable in the gap.", "Counting from the valence-band top, the study from r²SCAN's energies, in the same gap, has (0/−1) shallow, about 0.03 eV from the valence-band top by a hydrogen-like model.", "At a charge of −1, it has 2 Si at 1.88 Å and 2 Zn at 2.10 Å, where As had 2 Si at 2.37 Å and 2 Zn at 2.45 Å.", "In HSE06 some of the charge is in a band at a charge of 0, so that state is left out.", "These further numbers aren't settled. A state at a charge of 0 isn't counted, since some of the charge is in a band. If it is counted, then by HSE06's own states, at 0 and −1, (0/−1) lies 0.03 eV above the valence-band top. The energy of so spread a hole depends on the cell. At its one k-point, the perfect crystal's highest filled level lies 0.30 eV below the valence-band top, and the hole gains up to 0.13 eV by exchange with itself."]}, "run_times": {"this_property": ["Our DFT code, r²SCAN single point (8 atoms, 75 k-points): 4 s on 4 vCPUs (AMD EPYC).", "Our DFT code, HSE06 single point with band energies (8 atoms, 5×5×5 k-mesh, bands at 3 k-points): 44 s on 16 vCPUs (AMD EPYC).", "Our DFT code, r²SCAN single point with band energies (8 atoms, 5×5×5 k-mesh, bands at 4 k-points): 4 s on 4 vCPUs (AMD EPYC).", "Our DFT code, r²SCAN DFPT Γ-point phonons, permittivity and Born charges with their ground state (8 atoms, 147 k-points, 9×9×9 k-mesh for the density and further k-points of its own for the field's response): 49 s on 16 vCPUs (AMD EPYC).", "pydefect, finite-size charge corrections, 7 runs: 1 to 3 s each on 4 vCPUs, summing to 14 s.", "Its runs, timed or not, include those on the perfect crystal, and the semilocal search for the defect's structures."]}}